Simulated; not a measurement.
{"formula": "Y2Ir3Ge", "space_group": "R-3m", "property": "optical response and colour of a metal", "method": {"name": "r²SCAN", "program": "dft", "known_error": "In our tests on 21 metals, its reflectance near 633 nm missed the measured one by 4 percentage points in the median, but by 19 to 28 in copper, TiN and AuAl₂, and in an earlier test by 38 in VN."}, "notes": ["The spectrum is that of independent particles, without local fields or spin–orbit coupling. The free electrons' damping isn't calculated, but taken as 0.1 eV. The transitions between bands are smeared by 0.1 eV, and their lifetimes, which would smooth peaks and dips, are left out.", "A reflectance is a flat surface's at normal incidence, and the colour is that of its mirror reflection in daylight. They and ε are means over polarisations. The film is free-standing and has that mean ε, and the sunlight is AM1.5G. The sphere is far smaller than the wavelength, and a value for a range is a mean over photon energy.", "The lowest plasmon is taken as the first energy at which ε₁ rises through zero with an ε₂ under 2, or under 5 if that zero is sharp. The strongest peak of energy loss can lie far higher. Over 8 eV ε₁ often grazes zero, so the plasmon can be many eV wide, and another zero could have counted. Its energy hasn't been tested against measurement."], "values": {"unscreened_plasma_energy_of_free_electrons_eV": 4.38, "least_unscreened_plasma_energy_over_polarisations_eV": 3.68, "polarisation_of_plasmon_and_onset": "along c", "lowest_plasmon_eV": 14.2, "interband_onset_eV": null, "reflectance_percent": {"450 nm": 53, "550 nm": 59, "633 nm": 57, "650 nm": 57}, "permittivity_at_633_nm": {"ε1": 1.5, "ε2": 22}, "interband_ε2": {"0.5 eV": 65, "0.75 eV": 62, "1 eV": 41, "1.25 eV": 30, "1.5 eV": 26, "2 eV": 23, "3 eV": 13, "5 eV": 8.7}, "colour_CIELAB": {"L*": 81, "a*": -1, "b*": 5, "C*": 5}, "sunlight_absorbed_by_an_opaque_piece_percent": 39, "daylight_through_a_10_nm_film_percent": 21, "width_of_hyperbolic_range_eV": 0.0, "absorption_of_a_small_sphere_in_water_um2_per_um3": {"400 to 700 nm": 16, "700 to 1350 nm": 4.1}, "mean_interband_ε2_from_800_to_2500_nm": 45}, "structure": {"cell": {"a": 5.547, "c": 12.022}, "sites": [["Y", "6c", 0, 0, 0.3742], ["Ir", "9d", 0.5, 0, 0.5], ["Ge", "3a", 0, 0, 0]], "relaxed_in": "r²SCAN", "starting_structure": "a calculated one from the Alexandria database"}, "ground_state": {"method": "r²SCAN", "program": "dft", "energy_above_hull_meV_per_atom": 52, "magnetic_order": "none"}, "notes_on_the_results": {"notes": ["The free electrons' plasma energy is 4.38 eV (3.7 across c and 5.5 along c). The plasmon is given for light polarised along c, where the crystal conducts best. That polarisation's ε₁ first rises through zero at 3.16 eV, but with an ε₂ of 10 that is too damped to count as a plasmon. The lowest zero that is sharp, or has little loss, is the plasmon at 14.20 eV.", "Up to 8 eV, the mean ε₂ of the transitions between bands has a local peak of 67 at 0.6 eV. For light polarised along c, the ε₂ of the transitions between bands is already over 1 at 0.3 eV, the lowest energy that is looked at, so no onset is given. A clear window, in which it stays under 1 just above the plasmon, is looked for only where the plasmon lies under 5 eV.", "At 633 nm, by axis, ε is 6.9 + 25i across c and −9.3 + 16i along c. Depending on the polarisation, it reflects 54% across c and 64% along c, a contrast of 10 points.", "The absorption of a small sphere of it in water has no strong, clear peak between 0.5 and 5 eV, but rises to 53 μm² per μm³ by 5 eV. The sphere's plasmon needs ε₁ near −3.5 and a small ε₂.", "From 4.66 eV to 7.18 eV, ε₁ is negative for one polarisation and positive for another, and that is the widest of several such stretches. But to count as hyperbolic it has to be larger in size than ε₂ in both, and no such range is 0.05 eV wide. Within that stretch it comes nearest at 5.32 eV, where ε is 1.5 + 7.2i across c and −2.9 + 9.7i along c."]}, "run_times": {"this_property": ["r²SCAN single point with independent-particle optics (6 atoms, 676 k-points, 338-point k-mesh for the optics, 102 bands, k·p interpolation between the k-points): 58 s on 4 vCPUs (Intel Xeon)."]}}